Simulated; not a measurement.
{"formula": "BaCuZn2F8", "space_group": "P-1", "property": "magnetic ground state among collinear orders", "method": {"name": "r²SCAN+U (U = 3 eV on Cu)", "program": "dft", "known_error": "It can choose the wrong order, or give one to a crystal that really has none, and on three antiferromagnets of divalent Cu in our tests, r²SCAN with a U made the strongest coupling 1.3 to 1.9 times the measured one. Its competing phases and elements may have used any of our builds. Put on one zero, their energies agreed within 0.13 meV per atom in nine of ten, but about one magnetic run in fifty ended in another state."}, "notes": ["The moments are spins alone, and a site's is that within a sphere whose radius is about 0.4 of its atom's shortest bond.", "A label such as F1 counts that element's sites, in the structure's order.", "In our tests on five chlorides and bromides, the gap in r²SCAN with a U was up to 1.5 eV too narrow. We have tested no fluoride, whose gap may be several eV too narrow."], "caution": "Some of these results are doubtful; see the notes after them.", "values": {"magnetic_order": "ferromagnetic", "kind_of_order_is_decided_in_this_method": false, "net_moment_μB_per_formula_unit": 1.0, "magnetisation_T": 0.067, "site_moments_μB": {"Cu": 0.81, "F1": 0.04, "F2": 0.03}, "list_of_orders": [{"order": "spins opposed in all of the Cu–Cu pairs at 4.57 Å, all at 5.04 Å and all at 7.61 Å", "energy_meV_per_magnetic_atom": -0.1}, {"order": "spins opposed in all of the Cu–Cu pairs at 4.57 Å, all at 5.04 Å and none at 7.61 Å", "energy_meV_per_magnetic_atom": -0.1}, {"order": "spins opposed in none of the Cu–Cu pairs at 4.57 Å, all at 5.04 Å and all at 7.61 Å", "energy_meV_per_magnetic_atom": -0.1}, {"order": "spins opposed in none of the Cu–Cu pairs at 4.57 Å, all at 5.04 Å and none at 7.61 Å", "energy_meV_per_magnetic_atom": 0.0}, {"order": "parallel spins", "energy_meV_per_magnetic_atom": 0}]}, "structure": {"cell": {"a": 4.571, "b": 5.036, "c": 7.61, "alpha": 85.36, "beta": 91.04, "gamma": 83.92}, "sites": [["Ba", "1a", 0, 0, 0], ["Cu", "1b", 0, 0, 0.5], ["Zn", "2i", 0.4667, 0.4555, 0.687], ["F", "2i", 0.1356, 0.7735, 0.3242], ["F", "2i", 0.1626, 0.7546, 0.7126], ["F", "2i", 0.349, 0.2807, 0.4785], ["F", "2i", 0.4406, 0.2719, 0.9152]], "relaxed_in": "r²SCAN+U (U = 3 eV on Cu)", "starting_structure": "a calculated one from the Alexandria database"}, "ground_state": {"method": "r²SCAN+U", "program": "dft", "energy_above_hull_meV_per_atom": 99}, "notes_on_the_results": {"notes": ["By their coarse meshes of k-points, the list's energies can be several meV off.", "The lowest orders that were compared lie within 1 meV per magnetic atom of each other, so in this method the crystal would order only below about 10 K, if at all, unless other pairs of spins couple more strongly.", "The magnetic order is undecided, since the lowest states are too close to rank with confidence. One of them has opposed spins and no net moment, and the values are for another.", "No state is clearly lower than this one, of those found from nine collinear starts. The list's distances and energies, per Cu, are from rougher runs with fewer k-points, on the structure relaxed from parallel spins. With the full k-points, and relaxed only where that promised a gain, the best other state lies 0.1 meV per Cu lower. That is so slight that parallel spins are shown by convention. The gap depends on the order: in r²SCAN+U and on the same k-points, another state, with opposed spins and no net moment, has a gap that is 0.06 eV wider. The list leaves out further states, from 0.0 up.", "The electrons with a U may settle in several states, and this is the lowest that a search found in this cell."]}}